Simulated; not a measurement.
{"formula": "In7GaP8", "space_group": "F-43m", "property": "core-level binding energy in X-ray photoemission", "of": {"line": "P 2p3/2"}, "method": {"name": "HSE06 without the valence electrons' spin–orbit coupling, with a core electron taken out of one atom in a supercell of 64 atoms, and the valence electrons relaxed (ΔSCF)", "program": "dft", "known_error": "In our tests without moments, this calculation in HSE06 missed 25 measured lines of B to Ti by 0.45 eV on average, mostly on the low side."}, "notes": ["The hole leaves the supercell charged. The DFT code adds 0.18 eV for its periodic images, with the electrons' permittivity of 9.7 that it gives in r²SCAN.", "Counted from the valence band's top, an energy tells as much of that top as of the atom's charge, and a spectrum that is counted from the Fermi level would lie higher.", "The sites of P are numbered as the structure lists them, and a value without a site is the mean over its atoms.", "The energies are the calculation's own, with no measured line to set their scale. In the supercell, the DFT code's search for a lower state of the electrons was off. Satellites, vibrations and surfaces are left out."], "caution": "The crystal's structure or ground state is in some doubt; see the notes after the results.", "structure": {"cell": {"a": 11.661}, "sites": [["In", "4a", 0, 0, 0], ["In", "24g", 0.0004, 0.25, 0.25], ["Ga", "4b", 0.5, 0.5, 0.5], ["P", "16e", 0.3804, 0.3804, 0.3804], ["P", "16e", 0.875, 0.875, 0.875]], "relaxed_in": "r²SCAN+rVV10", "starting_structure": "an ordered model of a disordered alloy, made by putting other elements into a structure from the Materials Project or the Crystallography Open Database and relaxing it with the learned potential PET-OMat"}, "values": {"binding_energy_from_the_valence_band_top_eV": 127.77, "binding_energy_from_the_valence_band_top_by_site_eV": {"P1": 127.85, "P2": 127.68}, "counted_from": "the valence band's top"}, "ground_state": {"method": "r²SCAN+rVV10", "program": "dft", "energy_above_hull_meV_per_atom": 14, "magnetic_order": "none"}, "notes_on_the_results": {"notes": ["The same calculation in plain r²SCAN gives a mean of 129.82 eV. Part of that difference is the core's own, and alike in all of the element's crystals.", "The remaining notes are on the crystal's structure and ground state.", "At its size, the gap in r²SCAN+rVV10 is typically 20 to 40% too narrow, by our tests, and can be under half the real one."]}, "run_times": {"this_property": ["HSE06 single point (16 atoms, 16 k-points): 20 s on 16 vCPUs (AMD EPYC).", "r²SCAN DFPT permittivity and Born charges with their ground state (16 atoms, 5×5×5 k-mesh, 7×7×7 k-mesh for the density and further k-points of its own for the field's response): 98 s on 16 vCPUs (AMD EPYC).", "pydefect, image-charge correction: 2 s on 4 vCPUs (AMD EPYC).", "HSE06 ΔSCF core-level binding energy from a ground state and a spin-polarised core-hole run, 2 runs (64 atoms, 4 k-points): 10 to 13 min each on 32 vCPUs (AMD EPYC).", "r²SCAN+rVV10 single point (16 atoms, 16 k-points): 9 s on 4 vCPUs (AMD EPYC).", "r²SCAN single point (16 atoms, 16 k-points): 7 s on 4 vCPUs (AMD EPYC).", "r²SCAN ΔSCF core-level binding energy from a ground state and a spin-polarised core-hole run, 2 runs (64 atoms, 4 k-points): 41 to 47 s each on 16 vCPUs (AMD EPYC).", "Together these used 13 vCPU-hours."]}}